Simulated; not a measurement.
{"formula": "Ti3CTe3", "space_group": "P2_1/m", "property": "orbital make-up of the electronic states", "method": {"name": "r²SCAN+rVV10, with Löwdin's projections of the states", "program": "our DFT code", "known_error": "In our tests on 61 crystals, our DFT code and VASP agreed within 0.05 eV on a centre and 1 point on a share nine times in ten, but another choice of orbitals often changes a share by 10 to 60% of itself, and typically moves a centre by 0.1 eV, or by 0.3 for an early metal's d and 0.7 for a metal's p."}, "notes": ["Our DFT code projects the states on free atoms' orbitals, made orthogonal by Löwdin's method, and our own script averages over energy, so counts and shares are approximate.", "A shell's centre is the mean energy of the middle 80% of its filled states, over all its element's atoms, and its marks are the means around their 10% and 90% points. Its count includes its share of the bonds, so a formally empty shell has one too.", "Energies are from the Fermi level, and states are counted down to −17 eV. A shell may have gaps between its marks, so its centre is a mean and needn't be a level. Weight in a distant band can pull a mark far out, and the centre too.", "Densities of states are of both spins, and are converged to about 5%, except beside narrow peaks and in dips. Those at the Fermi level are averaged over about 0.1 eV, so beside a steep edge they take in its tail.", "The rest of the states lies in shells that aren't named, such as most elements' outer s, or in no orbital, as between the atoms. Most metals' empty p shells aren't projected on, so their neighbours' counts and shares take in part of that weight.", "These states are calculated without spin–orbit coupling, which would split Te 5p."], "structure": {"cell": {"a": 7.666, "b": 3.443, "c": 10.844, "beta": 92.51}, "sites": [["Ti", "2e", 0.0847, 0.25, 0.4072], ["Ti", "2e", 0.1122, 0.25, 0.7997], ["Ti", "2e", 0.7143, 0.25, 0.387], ["C", "2e", 0.1103, 0.25, 0.6072], ["Te", "2e", 0.1388, 0.25, 0.1397], ["Te", "2e", 0.6213, 0.25, 0.6207], ["Te", "2e", 0.6244, 0.25, 0.1377]], "relaxed_in": "r²SCAN+rVV10", "starting_structure": "a calculated one from the Alexandria database"}, "values": {"filled_shells": {"Ti 3d": {"electrons_per_atom": 2.9, "centre_eV": -2.38, "lower_mark_eV": -6.5, "upper_mark_eV": -0.5}, "C 2p": {"electrons_per_atom": 3.4, "centre_eV": -3.58, "lower_mark_eV": -5.0, "upper_mark_eV": -2.6}, "Te 5s": {"electrons_per_atom": 1.8, "centre_eV": -11.42, "lower_mark_eV": -12.6, "upper_mark_eV": -7.9}, "Te 5p": {"electrons_per_atom": 4.4, "centre_eV": -3.08, "lower_mark_eV": -5.2, "upper_mark_eV": -1.1}}, "states_at_the_fermi_level_per_eV_per_atom": 0.37, "mean_states_per_eV_per_atom_in_ranges_from_the_fermi_level": {"−1.5 to 0 eV": 0.55, "−0.3 to 0 eV": 0.35, "0 to 0.3 eV": 0.52, "0 to 1.5 eV": 0.69}, "shares_at_the_fermi_level_percent": {"Ti 3d": 74, "Te 5p": 22, "C 2p": 1, "Te 5s": 1, "the rest": 3}, "states_at_the_fermi_level_per_eV_per_atom_of_its_element": {"Ti 3d": 0.64, "C 2p": 0.033, "Te 5s": 0.005, "Te 5p": 0.19}}, "ground_state": {"method": "r²SCAN+rVV10", "program": "our DFT code", "energy_above_hull_meV_per_atom": 84, "magnetic_order": "none"}, "notes_on_the_results": {"notes": ["Within 1.5 eV of the Fermi level the density of states, per eV and atom and averaged over about 0.1 eV, is highest (1.00) at +1.10 eV. Within 1.5 eV of the Fermi level it is lowest (0.30) at −0.15 eV."]}, "run_times": {"this_property": ["Our DFT code, r²SCAN+rVV10 single point with density of states (14 atoms, 200 k-points, 1,026-point k-mesh for the density of states): 2.0 min on 16 vCPUs (Intel Xeon)."]}}